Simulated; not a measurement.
{"formula": "La3CoWO6S3", "space_group": "P6_3/m", "property": "point defect", "of": {"defect": "O on S's site"}, "method": {"name": "r²SCAN supercell at one k-point, searched from several starting structures in PBEsol, corrected for its size, and set against HSE06's band edges", "program": "VASP 6.6.1, with our DFT code for the band edges and the permittivity, and pydefect 0.10.1 for the correction"}, "notes": ["Charges from +2 to −2 were calculated, in a supercell of 84 atoms whose images lie 10.9 Å apart. There, at one mean-value k-point, away from Γ, VASP relaxed 17 defect structures with PBEsol, and then, with r²SCAN, the best at each charge that the defect held. A relaxation stops, often at its first step in the second functional, once it is predicted to gain under 4 meV more in the first or 8 meV in the second, and that gain is counted. One that runs out of steps may have up to 50 meV left. The size correction (after Kumagai and Oba) uses a static permittivity of 22 to 25 by axis.", "An electron that might trap itself beside it wasn't sought. Only the nearest neighbours are listed, so longer bonds may be left out. The host's Co may turn high-spin beside a defect, which wasn't sought, so lower states may have been missed.", "The remaining notes are on the crystal's structure and ground state.", "The gap in r²SCAN is typically 20 to 30% too narrow, by our tests."], "caution": "Some of these results are doubtful; see the notes after them.", "values": {"stable_charges": null, "transition_levels": null, "formation_energy_with_fermi_level_at_valence_band_top_eV": null, "formation_energy_with_fermi_level_in_mid_gap_eV": null}, "structure": {"cell": {"a": 9.385, "c": 5.539}, "sites": [["La", "6h", 0.4055, 0.09, 0.25], ["Co", "2b", 0, 0, 0], ["W", "2c", "1/3", "2/3", 0.25], ["O", "12i", 0.1626, 0.5265, 0.0259], ["S", "6h", 0.0441, 0.8318, 0.25]], "relaxed_in": "r²SCAN", "starting_structure": "a calculated one from the Alexandria database"}, "ground_state": {"method": "r²SCAN", "program": "our DFT code", "energy_above_hull_meV_per_atom": 0, "magnetic_order": "none"}, "notes_on_the_results": {"notes": ["The band edges are HSE06's, by our DFT code, 2.0 eV apart. Aligned by the mean electrostatic potential, HSE06's valence-band top lies 0.27 eV below r²SCAN's, and its conduction-band bottom 0.44 eV above r²SCAN's, whose gap is 1.26 eV with the supercell's settings. These values leave out spin–orbit coupling, which hardly changes the ground state's gap. Unless it is said below, a deep level stays put while those edges move, so its depth changes by that edge's shift.", "The defect's levels aren't settled, since at a charge of +2 a run didn't finish or didn't settle.", "The study goes on without counting those runs of the defect, so none of the numbers below is settled. That leaves no calculated state at a charge of +2, though one there may be stable. It may lie far lower, so any formation energy below may be far too high, and any charge beyond those that were calculated is a guess. As the Fermi level rises through the gap, the defect's charge goes from +1 to 0, then −2. (+1/0) lies 0.42 eV above the valence-band top and 1.56 eV below the conduction-band bottom: its hole traps itself on a pair of Co that were 2.65 Å apart. That comes from the closed shell's own orbital, counted from the band edge, which avoids the self-interaction that spreads such a carrier. This level moves with that edge, so HSE06's shift is no part of its depth. This study doesn't try the perfect crystal, which may trap a hole as deeply by itself. (0/−2) lies 1.87 eV above the valence-band top and 0.10 eV below the conduction-band bottom. It takes more than one electron at once (negative U), and there the charge −1 lies 0.26 eV higher.", "At a charge of 0, it has 2 Co at 1.95 Å and 3 La at 2.71 to 3.41 Å, where S had 2 Co at 2.29 Å and 4 La at 2.97 to 3.22 Å (of which 1 La is now 3.46 Å away), and lies 0.4 Å off the site. At a charge of −2, it has 1 W at 2.15 Å, 4 O at 2.48 to 2.54 Å and 3 La at 2.51 to 3.10 Å, where S had 2 Co at 2.29 Å and 4 La at 2.97 to 3.22 Å (of which 1 La is now 3.64 Å away and 2 Co are now 3.79 Å away), and lies 1.6 Å off the site. At a charge of +1 the defect has the trapped hole. It is shared by two Co, which close from 2.65 to 2.46 Å and hold 37% of its orbital each.", "Formation energy, not settled: 0.73 eV with the Fermi level in mid-gap (0.31 eV at the valence-band top and 0.52 eV at the conduction-band bottom), under the conditions of growth that favour the defect most, with chemical potentials, counted from the elements at 0 K, of −2.33 eV for O and −0.49 eV for S, in equilibrium with solid Co₃S₄ from the Materials Project, solid La₂O₂S from the Materials Project, solid La₂O₂(SO₄) from the Materials Project and solid La₂WO₆ from the Materials Project. Under the conditions that favour it least, it costs 0.55 eV more.", "At a charge of +1 the defect can capture an electron from the conduction-band bottom, which frees 1.56 eV. Its luminescence isn't settled, since its levels aren't, so these numbers are only for information. The atoms then move, by 2.1 amu^½ Å in mass-weighted distance, and give 0.41 eV to phonons, so the emission peaks at 1.14 eV. Of that relaxation, 0.17 eV is the correction for the cell's size, mostly for the ions' polarisation beyond it. The motion and its forces are only those within the cell. By the forces that set off that motion, the phonons' mean energy is 37 meV, and so the Huang–Rhys factor is 11. That makes the band 0.29 eV wide at half its height in the cold, and 0.37 eV at 300 K. The two states' parabolas cross 0.79 eV up, which is the classical barrier to capture without light. Any error in HSE06's gap passes into these energies.", "At a charge of +2 at least one starting structure didn't settle, or rearranged the whole cell, and is left out. That near the conduction-band bottom, and at so high a charge, (0/−2) may not lie in the gap at all, given the error of the correction for the cell's size. (0/−2) lies inside r²SCAN's own conduction band, and is in the gap only if it really stays put while that edge moves to HSE06's."], "on_the_method": {"known_error": "This sort of defect wasn't checked systematically, but donors' levels deeper than 0.1 eV were 0.4 eV from measured ones on average, and anion vacancies' 0.6 eV; formation energies were 0.5 eV off for Schottky and Frenkel pairs, nearly all in halides, and a like calculation of neutral oxygen vacancies was 0.8 eV off."}}, "run_times": {"this_property": ["Our DFT code, HSE06 single point with band energies (28 atoms, 45 k-points, bands at 3 k-points): 6.4 min on 16 vCPUs (AMD EPYC).", "Our DFT code, r²SCAN single point with band energies (28 atoms, 54 k-points, bands at 4 k-points): 25 s on 4 vCPUs (AMD EPYC).", "Our DFT code, r²SCAN DFPT Γ-point phonons, permittivity and Born charges with their ground state (28 atoms, 96 k-points, further k-points of its own for the field's response): 2.5 min on 16 vCPUs (AMD EPYC).", "pydefect, finite-size charge corrections, 20 runs: 2 to 5 s each on 4 vCPUs, summing to 55 s.", "Its runs, timed or not, include those on the perfect crystal, and any on an element, but not those behind its hull of competing phases."]}}